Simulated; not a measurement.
{"formula": "IrB", "space_group": "P4/nmm", "property": "relaxed structure and formation energy", "method": {"name": "r²SCAN", "program": "dft", "known_error": "On alloys and other crystals with few anions or none in our tests, it missed measured formation enthalpies by 0.05 eV per atom and volumes by 1.5% on average. Its competing phases and elements may have used one too. Put on one zero, their energies agreed within 0.13 meV per atom in nine of ten, but about one magnetic run in fifty ended in another state."}, "notes": ["A learned potential took the relaxation's first steps, and DFT finished it. No distortion of lower symmetry was looked for, except any that an order of spins or orbitals brings, so the crystal may be unstable against one.", "The values with spin–orbit coupling rest on a further run, with no atom moved. All the others leave it out.", "The hull is built from a list of measured and predicted phases of these elements, in the same method. Most of those were relaxed by a learned potential and then loosely by DFT, which in a few left the potential's cell as it was.", "In our tests the cohesive energies of 22 transition metals missed by 0.4 eV per atom on average, and a compound carries its elements' errors in proportion.", "The states at the Fermi level are averaged over about 0.1 eV.", "The formation energy is relative to fcc Ir and α-rhombohedral B."], "values": {"formation_energy_eV_per_atom": -0.216, "energy_above_hull_meV_per_atom": 44, "cohesive_energy_eV_per_atom": 6.87, "band_gap_eV": 0.0, "states_at_fermi_level_per_eV_per_atom": 0.29, "unenhanced_sommerfeld_coefficient_mJ_per_K2_per_mol_of_atoms": 0.68, "density_g_per_cm3": 15.78, "volume_Å3_per_atom": 10.68, "magnetic_order": "none", "formation_energy_with_spin_orbit_eV_per_atom": -0.212, "band_gap_with_spin_orbit_eV": 0.0, "states_at_fermi_level_with_spin_orbit_per_eV_per_atom": 0.29, "dimensions_of_bonding": 3, "is_polar": false, "nearest_neighbours_Å": {"B–B": 2.02, "Ir–B": 2.13}, "neighbours": {"Ir": "4 B at 2.13 Å and 8 Ir (4 at 2.86 and 4 at 2.90 Å)", "B": "4 B at 2.02 Å and 4 Ir at 2.13 Å"}, "lowest_mixture_of_other_formulas": [{"formula": "Ir4B5", "space_group": "P2_1/m", "share_of_atoms": 0.562, "formation_energy_eV_per_atom": -0.238, "structure_is_from": "our own calculations"}, {"formula": "Ir4B3", "space_group": "Fmm2", "share_of_atoms": 0.438, "formation_energy_eV_per_atom": -0.26, "structure_is_from": "our own calculations"}], "energy_above_that_mixture_meV_per_atom": 32}, "structure": {"origin_choice": 2, "cell": {"a": 2.861, "c": 5.22}, "sites": [["Ir", "2c", 0.25, 0.25, 0.3011], ["B", "2a", 0.75, 0.25, 0]], "relaxed_in": "r²SCAN", "before_relaxation": {"source": "a calculated one from the Alexandria database", "space_group": "P4/nmm", "origin_choice": 2, "cell": {"a": 2.878, "c": 5.256}, "sites": [["Ir", "2c", 0.25, 0.25, 0.3017], ["B", "2a", 0.75, 0.25, 0]]}}, "notes_on_the_results": {"notes": ["The crystal lies 44 meV per atom above another structure of this formula, one built by analogy with a form of CoB, in space group Cmcm. That structure has a formation energy of −0.260 eV per atom and 11.5 Å³ per atom, and is listed with 8 atoms in its primitive cell. On its own mesh of k-points, that structure's gap is zero in r²SCAN.", "No lower state came from starting with parallel spins."]}, "run_times": {"relaxation_and_ground_state": ["The learned potential PET-MAD, first guess at the structure, which DFT may not use (4 atoms): 11 s on 4 vCPUs (AMD EPYC).", "r²SCAN single point, 4 runs (4 atoms): from 5 s (192 k-points, spin-polarised) to 7 s (720 k-points, spin-polarised, light settings) on 4 vCPUs (AMD EPYC), summing to 24 s.", "r²SCAN relaxation (4 atoms, 810 k-points, 7 steps): 10 s on 4 vCPUs (AMD EPYC).", "r²SCAN relaxation (4 atoms, 5,054 k-points, 6 steps): 11 s on 16 vCPUs (AMD EPYC).", "r²SCAN single point with band energies (4 atoms, 980 k-points, bands at 418 k-points): 8 s on 4 vCPUs (AMD EPYC).", "r²SCAN single point with density of states (4 atoms, 3,456 k-points): 13 s on 4 vCPUs (AMD EPYC).", "r²SCAN+SOC single point with density of states (4 atoms, 3,456 k-points): 12 s on 16 vCPUs (AMD EPYC).", "Together these used 11 vCPU-minutes."]}}